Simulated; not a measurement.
{"formula": "LaAsO4", "space_group": "P2_1/c", "property": "surface energy and band edges", "of": {"face": "(0 1 1)", "termination": "O, with O at 0.71 Å and LaAs at 1.14 Å beneath it as cut"}, "method": {"name": "r²SCAN on a slab, with HSE06 for the band edges that are marked so", "program": "dft", "known_error": "In our tests on ten faces, ionisation energies were on average 0.4 eV off in HSE06 and 0.8 in r²SCAN, and up to 1.1 and 1.7 too low (MgO), and seven faces' affinities 0.3 and 0.4 eV off on average, and up to 0.9 and 1.2; the surface energy is untested."}, "notes": ["The band edges are the crystal's own, and leave out the face's states in the gap.", "The cut isn't flat, but goes round some atoms.", "The cut breaks 11.9 La–O (2.49 to 2.67 Å) bonds per nm², for the two new faces together.", "The slab is bare and stoichiometric. A learned potential (PET-OMat) chose its cut and starting positions, from which r²SCAN relaxed it, with its middle held. A reconstruction may have been missed.", "The remaining notes are on the crystal's structure and ground state.", "The gap in r²SCAN is typically 20 to 30% too narrow, by our tests."], "values": {"surface_energy_J_per_m2": 0.56, "ionisation_energy_eV": 7.62, "electron_affinity_eV": 2.48, "ionisation_energy_hse06_eV": 8.46, "electron_affinity_hse06_eV": 2.11, "gap_at_face_eV": 4.93, "filled_surface_states_above_valence_top_eV": 0.22, "tensile_surface_stress_averaged_over_directions_N_per_m": 1.3, "outer_atoms_move_out_from_slab_middle_A": {"O": -0.02}}, "structure": {"cell": {"a": 6.777, "b": 7.234, "c": 8.448, "beta": 126.32}, "sites": [["La", "4e", 0.1829, 0.1544, 0.2823], ["As", "4e", 0.3094, 0.6632, 0.1958], ["O", "4e", 0.1067, 0.6597, 0.6103], ["O", "4e", 0.1791, 0.0019, 0.7471], ["O", "4e", 0.3416, 0.6086, 0.0174], ["O", "4e", 0.3986, 0.2142, 0.1195]], "relaxed_in": "r²SCAN", "starting_structure": "a calculated one from the Materials Project", "slab": {"atoms": 120, "thickness_A": 24.8, "surface_cell": {"a": 6.78, "b": 10.09, "gamma": 79.9}}}, "ground_state": {"method": "r²SCAN", "program": "dft", "energy_above_hull_meV_per_atom": 0, "magnetic_order": "none"}, "run_times": {"this_property": ["The learned potential PET-OMat, first guess at the structure, which DFT may not use (24 atoms): 9 s on 4 vCPUs (AMD EPYC).", "The learned potential PET-OMat, screening and relaxations of candidate slabs, 3 runs (at most 128 atoms): from 2.5 min (1 face) to 14 min (16 faces) on 16 vCPUs, summing to 20 min.", "r²SCAN relaxation in a fixed cell (72 atoms, 6 k-points, cell with vacuum, 6 steps): 4 s on one H100 GPU.", "r²SCAN relaxation in a fixed cell, 5 runs (cell with vacuum): from 23 s (48 atoms, 9 k-points, 7 steps) to 3.4 min (120 atoms, 6 k-points, 5 steps) on 16 vCPUs, summing to 6.1 min.", "r²SCAN single point (72 atoms, 6 k-points, cell with vacuum): 3 s on one H100 GPU.", "r²SCAN single point, 3 runs (24 atoms): from 9 s (30 k-points) to 23 s (36 k-points) on 4 vCPUs (Intel Xeon), summing to 47 s.", "r²SCAN single point, 8 runs (cell with vacuum): from 12 s (48 atoms, 4 k-points) to 53 s (120 atoms, 6 k-points) on 16 vCPUs (Intel Xeon), summing to 3.5 min.", "r²SCAN single point with band energies, 3 runs (cell with vacuum): from 54 s (72 atoms, 9 k-points, bands at 20 k-points) to 2.2 min (120 atoms, 6 k-points, bands at 17 k-points) on 16 vCPUs (Intel Xeon), summing to 4.7 min.", "r²SCAN single point with band energies, 2 runs (24 atoms, bands at 1 k-point): 16 s (20 k-points) and 16 s (3×3×3 k-mesh) on 4 vCPUs (Intel Xeon).", "HSE06 single point with band energies (24 atoms, 20 k-points, bands at 2 k-points): 33 s on 16 vCPUs (Intel Xeon).", "HSE06 single point, 3 runs (4 k-points, cell with vacuum): from 45 s (48 atoms) to 1.9 min (72 atoms) on 16 vCPUs (Intel Xeon), summing to 3.5 min.", "Together these used 10 vCPU-hours and 8 s of an H100.", "These runs were for 3 cuts of its faces together."]}}